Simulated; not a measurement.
{"pair": "As–Tc", "atomic_numbers": [33, 43], "series": ["Short-range repulsion between As and another atom", "Short-range repulsion between Tc and another atom"], "about": "The energy of two neutral atoms as they're pushed together, over that of the separate atoms in the same method. It sets how an ion scatters and slows in plasma etching, sputtering and implantation. Each value is that of the lowest electronic state found with the nuclei at rest. A real collision can be too fast to stay in that state, and can eject electrons, and in a solid the neighbours change the last few eV.", "method": "All-electron calculations in PySCF, spin-unrestricted, with scalar relativity (spin-free X2C), Gaussian nuclei, density fitting and no spin–orbit coupling. The basis is Dyall's uncontracted all-electron triple-zeta one, to which we added even-tempered diffuse functions, and d and f functions in its gaps. It has no counterpoise correction. Of the functionals, r²SCAN is the main one, and only ωB97M-V has a term for dispersion.", "search": "At each distance r²SCAN searched the spins and the numbers of filled σ, π, δ and φ orbitals, in the like double-zeta basis, with real orbitals and the symmetry C2v. It moved one electron at a time, tried the neighbouring distances' configurations and orbitals, and tried opposite spins on the two atoms. The other methods ranked up to twelve of its configurations within 2 eV of its lowest, in that basis. Its own lowest few and each of theirs were then run in the triple-zeta basis, where each method gives its lowest. They all start from r²SCAN's orbitals, so they can miss a state that it puts higher or lacks, as where Hartree–Fock would part the two spins further, or slide into another of the same symmetry. No solution's stability was tested, so one may be a saddle point, and too high. For each free atom, up to eight within 2 eV were run in every method. A d-block atom was also run from every high-spin filling of its s and d orbitals, and of their hybrids. Under about 100 eV, Hartree–Fock then made a like search of its own for the pair, and gives the lower of its two results. MP2 and CCSD(T) weren't run on that search's states. Since r²SCAN doesn't keep Tc's d⁵s², every method, with MP2 and CCSD(T), was also run under about 15 eV from the free atoms' Hartree–Fock orbitals, with Tc in that state and any spins opposed, and gives its lowest result.", "correlated_methods": "CCSD(T) is unrestricted MP2 in the triple-zeta basis, plus the difference between CCSD(T) and MP2 in the double-zeta one, without its highest empty orbitals. For the pair it's the lowest over the configurations that are lowest in r²SCAN, ωB97M-V or MP2. A run with an amplitude over 0.6 has broken down, and isn't counted, for the pair or for an atom. CCSD(T) also needs the same Hartree–Fock determinant in both bases. So under 100 eV it isn't given where a jump in the difference between their MP2 correlation energies suggests otherwise, as at about 0.2% of points. MP2 and CCSD(T) correlate the outer 30 of the 76 electrons, and are given only at distances where a gap still lies between those and the rest. In MP2 tests of four heavy pairs that freeze shallow shells, that raised the repulsion by up to 4% at 20 to 110 eV, and by up to 16% at a few eV.", "formulas": "ZBL, Kr–C and Molière aren't calculations of this pair. They're the general screened Coulomb formulas that simulators of sputtering and implantation use, with the last two on Firsov's screening length, as in SDTrimSP's manual (Mutzke et al., report IPP 2019-02).", "numerical_checks": "A sample of 89 pairs was searched again, about twice as widely. Atoms with open d shells are the hardest to search, and there is one such atom in 39 of those pairs, and two in 14. Of the sample's 1845 distances, the second search was over 0.05 eV lower at 5 (at worst by 0.08 eV, for Mg–La at 2.2 Å, or 4% of its energy of 2.11 eV), and the first at 4 (at worst by 0.12 eV, for Br–Zr at 2 Å, or 7.1% of its energy of -1.67 eV). At 24 test geometries of 12 pairs, a much finer grid, exact integrals on the same density, and dropping fewer nearly dependent functions each moved r²SCAN's repulsion by at most 0.004 eV, and at most 0.7%.", "lab_check": "This sort of pair hasn't been checked against measurements, which we have only for pairs of noble gases. Pairs of noble gases missed our check against 26 curves of 14 pairs, which were fitted to the scattering of fast beams between 1954 and 1974, and mostly come from one review (Leonas, Sov. Phys. Usp. 15, 266 (1973)). At the middles of those curves, from 0.4 to 78 eV, r²SCAN's closest approach is off by a mean 5.4% (the mark was 5%, the signed mean is +3.7% and the worst 13%), CCSD(T)'s by 5.4% and the ZBL formula's by 9.7%. In its changes between pairs, of a mean 0.61 Å, r²SCAN is off by 21% (the mark was a third), with the right sign in 219 of the 222 over 0.1 Å.", "doubts": ["Some of these results are doubtful; see the notes after them."], "free_atoms_in_r²SCAN": {"As": {"spin": 3, "highest_filled_level_eV": -6.31}, "Tc": {"spin": 5, "highest_filled_level_eV": -3.62}}, "energies_eV": [{"distance_Å": 0.3, "r²SCAN": 8912.5, "LDA": 8890.6, "PBE0": 8908.1, "ωB97M-V": 8912.9, "Hartree–Fock": 8925.8, "ZBL": 9019.9, "Kr–C": 8743.2, "Molière": 9188.2}, {"distance_Å": 0.35, "r²SCAN": 5960.7, "LDA": 5941.8, "PBE0": 5956.4, "ωB97M-V": 5960.5, "Hartree–Fock": 5971.5, "ZBL": 6065.6, "Kr–C": 5887.3, "Molière": 6459.6}, {"distance_Å": 0.4, "r²SCAN": 4140.6, "LDA": 4125.1, "PBE0": 4137.2, "ωB97M-V": 4140.7, "Hartree–Fock": 4149.6, "ZBL": 4220.3, "Kr–C": 4091.5, "Molière": 4685.6}, {"distance_Å": 0.45, "r²SCAN": 2997.9, "LDA": 2985.0, "PBE0": 2995.9, "ωB97M-V": 2998.8, "Hartree–Fock": 3007.9, "MP2": 3001.3, "CCSD(T)": 3002.7, "ZBL": 3017.7, "Kr–C": 2916.7, "Molière": 3475.8}, {"distance_Å": 0.5, "r²SCAN": 2172.9, "LDA": 2162.5, "PBE0": 2171.4, "ωB97M-V": 2173.7, "Hartree–Fock": 2181.3, "MP2": 2174.0, "CCSD(T)": 2175.4, "ZBL": 2206.4, "Kr–C": 2123.6, "Molière": 2621.2}, {"distance_Å": 0.6, "r²SCAN": 1144.4, "LDA": 1136.9, "PBE0": 1143.5, "ωB97M-V": 1144.9, "Hartree–Fock": 1150.3, "MP2": 1143.2, "CCSD(T)": 1144.5, "ZBL": 1242.7, "Kr–C": 1184.4, "Molière": 1543.6}, {"distance_Å": 0.7, "r²SCAN": 653.5, "LDA": 647.6, "PBE0": 653.1, "ωB97M-V": 654.0, "Hartree–Fock": 659.3, "MP2": 652.3, "CCSD(T)": 653.5, "ZBL": 737.6, "Kr–C": 696.2, "Molière": 938.5}, {"distance_Å": 0.8, "r²SCAN": 398.8, "LDA": 393.7, "PBE0": 398.5, "ωB97M-V": 399.2, "Hartree–Fock": 405.0, "MP2": 397.6, "CCSD(T)": 399.0, "ZBL": 455.1, "Kr–C": 425.5, "Molière": 583.3}, {"distance_Å": 0.9, "r²SCAN": 252.1, "LDA": 247.4, "PBE0": 251.9, "ωB97M-V": 252.5, "Hartree–Fock": 258.5, "MP2": 251.0, "CCSD(T)": 252.5, "ZBL": 289.5, "Kr–C": 267.7, "Molière": 368.5}, {"distance_Å": 1.0, "r²SCAN": 160.9, "LDA": 156.5, "PBE0": 160.8, "ωB97M-V": 161.3, "Hartree–Fock": 167.5, "MP2": 159.8, "CCSD(T)": 161.4, "ZBL": 188.8, "Kr–C": 172.1, "Molière": 235.7}, {"distance_Å": 1.1, "r²SCAN": 102.5, "LDA": 98.56, "PBE0": 102.6, "ωB97M-V": 102.9, "Hartree–Fock": 109.5, "MP2": 101.4, "CCSD(T)": 103.1, "ZBL": 125.8, "Kr–C": 112.5, "Molière": 152.3}, {"distance_Å": 1.2, "r²SCAN": 64.87, "LDA": 61.32, "PBE0": 64.89, "ωB97M-V": 65.05, "Hartree–Fock": 71.66, "MP2": 64.08, "CCSD(T)": 65.54, "ZBL": 85.46, "Kr–C": 74.5, "Molière": 99.28}, {"distance_Å": 1.3, "r²SCAN": 40.75, "LDA": 37.48, "PBE0": 40.65, "ωB97M-V": 40.6, "Hartree–Fock": 46.84, "MP2": 39.28, "CCSD(T)": 41.08, "ZBL": 59.07, "Kr–C": 49.82, "Molière": 65.14}, {"distance_Å": 1.4, "r²SCAN": 24.55, "LDA": 21.86, "PBE0": 24.59, "ωB97M-V": 24.82, "Hartree–Fock": 30.38, "MP2": 23.87, "CCSD(T)": 25.16, "ZBL": 41.48, "Kr–C": 33.58, "Molière": 43.0}, {"distance_Å": 1.5, "r²SCAN": 14.06, "LDA": 11.56, "PBE0": 14.13, "ωB97M-V": 14.36, "Hartree–Fock": 19.75, "MP2": 13.41, "CCSD(T)": 14.65, "ZBL": 29.56, "Kr–C": 22.79, "Molière": 28.53}, {"distance_Å": 1.6, "r²SCAN": 7.291, "LDA": 4.935, "PBE0": 7.395, "ωB97M-V": 7.636, "Hartree–Fock": 12.7, "MP2": 6.745, "CCSD(T)": 7.863, "ZBL": 21.34, "Kr–C": 15.54, "Molière": 19.02}, {"distance_Å": 1.8, "r²SCAN": 0.278, "LDA": -1.848, "PBE0": 0.469, "ωB97M-V": 0.683, "Hartree–Fock": 5.133, "MP2": 0.091, "CCSD(T)": 0.769, "ZBL": 11.53, "Kr–C": 7.325, "Molière": 8.542}, {"distance_Å": 2.0, "r²SCAN": -2.245, "LDA": -4.132, "PBE0": -1.987, "ωB97M-V": -1.724, "Hartree–Fock": 1.778, "MP2": -2.648, "CCSD(T)": -1.692, "ZBL": 6.474, "Kr–C": 3.5, "Molière": 3.885}, {"distance_Å": 2.2, "r²SCAN": -2.937, "LDA": -4.365, "PBE0": -2.668, "ωB97M-V": -2.261, "Hartree–Fock": 0.368, "MP2": -1.833, "CCSD(T)": -2.137, "ZBL": 3.752, "Kr–C": 1.69, "Molière": 1.785}], "closest_approach": {"about": "The turning point of a head-on collision with that energy in the centre-of-mass frame, by interpolating each method's energies.", "values": [{"energy_eV": 1, "distance_Å": {"r²SCAN": 1.766, "LDA": 1.69, "PBE0": 1.774, "ωB97M-V": 1.784, "Hartree–Fock": 2.083, "MP2": 1.759, "CCSD(T)": 1.788, "ZBL": 2.721, "Kr–C": 2.346, "Molière": 2.35}, "formulas'_errors_in_%_of_r²SCAN's_distance": {"ZBL": 54.1, "Kr–C": 32.8, "Molière": 33.1}, "of_the_methods_but_Hartree–Fock": {"spread_in_%_of_r²SCAN's_distance": 5.5, "against_ZBL": "all stop the atoms closer together"}}, {"energy_eV": 3, "distance_Å": {"r²SCAN": 1.698, "LDA": 1.64, "PBE0": 1.702, "ωB97M-V": 1.708, "Hartree–Fock": 1.908, "MP2": 1.69, "CCSD(T)": 1.712, "ZBL": 2.285, "Kr–C": 2.042, "Molière": 2.066}, "formulas'_errors_in_%_of_r²SCAN's_distance": {"ZBL": 34.6, "Kr–C": 20.3, "Molière": 21.7}, "of_the_methods_but_Hartree–Fock": {"spread_in_%_of_r²SCAN's_distance": 4.2, "against_ZBL": "all stop the atoms closer together"}}, {"energy_eV": 10, "distance_Å": {"r²SCAN": 1.554, "LDA": 1.52, "PBE0": 1.556, "ωB97M-V": 1.56, "Hartree–Fock": 1.654, "MP2": 1.545, "CCSD(T)": 1.564, "ZBL": 1.848, "Kr–C": 1.717, "Molière": 1.76}, "formulas'_errors_in_%_of_r²SCAN's_distance": {"ZBL": 18.9, "Kr–C": 10.4, "Molière": 13.2}, "of_the_methods_but_Hartree–Fock": {"spread_in_%_of_r²SCAN's_distance": 2.8, "against_ZBL": "all stop the atoms closer together"}}, {"energy_eV": 30, "distance_Å": {"r²SCAN": 1.361, "LDA": 1.343, "PBE0": 1.361, "ωB97M-V": 1.362, "Hartree–Fock": 1.403, "MP2": 1.355, "CCSD(T)": 1.365, "ZBL": 1.496, "Kr–C": 1.429, "Molière": 1.488}, "formulas'_errors_in_%_of_r²SCAN's_distance": {"ZBL": 9.8, "Kr–C": 5.0, "Molière": 9.3}, "of_the_methods_but_Hartree–Fock": {"spread_in_%_of_r²SCAN's_distance": 1.6, "against_ZBL": "all stop the atoms closer together"}}, {"energy_eV": 100, "distance_Å": {"r²SCAN": 1.105, "LDA": 1.097, "PBE0": 1.106, "ωB97M-V": 1.106, "Hartree–Fock": 1.122, "MP2": 1.103, "CCSD(T)": 1.107, "ZBL": 1.159, "Kr–C": 1.128, "Molière": 1.198}, "formulas'_errors_in_%_of_r²SCAN's_distance": {"ZBL": 4.8, "Kr–C": 2.1, "Molière": 8.4}, "of_the_methods_but_Hartree–Fock": {"spread_in_%_of_r²SCAN's_distance": 0.9, "against_ZBL": "all stop the atoms closer together"}}, {"energy_eV": 300, "distance_Å": {"r²SCAN": 0.862, "LDA": 0.858, "PBE0": 0.861, "ωB97M-V": 0.862, "Hartree–Fock": 0.866, "MP2": 0.861, "CCSD(T)": 0.862, "ZBL": 0.892, "Kr–C": 0.875, "Molière": 0.946}, "formulas'_errors_in_%_of_r²SCAN's_distance": {"ZBL": 3.5, "Kr–C": 1.5, "Molière": 9.8}, "of_the_methods_but_Hartree–Fock": {"spread_in_%_of_r²SCAN's_distance": 0.4, "against_ZBL": "all stop the atoms closer together"}}, {"energy_eV": 1000, "distance_Å": {"r²SCAN": 0.623, "LDA": 0.622, "PBE0": 0.623, "ωB97M-V": 0.623, "Hartree–Fock": 0.624, "MP2": 0.623, "CCSD(T)": 0.623, "ZBL": 0.641, "Kr–C": 0.631, "Molière": 0.687}, "formulas'_errors_in_%_of_r²SCAN's_distance": {"ZBL": 2.8, "Kr–C": 1.3, "Molière": 10.3}, "of_the_methods_but_Hartree–Fock": {"spread_in_%_of_r²SCAN's_distance": 0.2, "against_ZBL": "all stop the atoms closer together"}}, {"energy_eV": 3000, "distance_Å": {"r²SCAN": 0.4499, "LDA": 0.4492, "PBE0": 0.4498, "ωB97M-V": 0.4499, "Hartree–Fock": 0.4504, "MP2": 0.4501, "CCSD(T)": 0.4501, "ZBL": 0.4509, "Kr–C": 0.4457, "Molière": 0.4758}, "formulas'_errors_in_%_of_r²SCAN's_distance": {"ZBL": 0.2, "Kr–C": -0.9, "Molière": 5.8}, "of_the_methods_but_Hartree–Fock": {"spread_in_%_of_r²SCAN's_distance": 0.2, "against_ZBL": "all stop the atoms closer together"}}]}, "momentum_transfer_cross_section": {"about": "The classical scattering integral of 1 − cos θ over the impact area, at that energy in the centre-of-mass frame, by our own quadrature. A calculated curve counts only where it's positive, so the pair's attraction is left out. The nuclear stopping is the energy that the moving atom loses to one at rest, integrated over the impact area, and so is that area times half its loss in a head-on collision. It's for the elements' mean masses, and leaves out electronic stopping.", "values": [{"energy_eV": 100, "area_Å²": {"r²SCAN": 4.43, "LDA": 4.36, "PBE0": 4.43, "ωB97M-V": 4.43, "Hartree–Fock": 4.57, "MP2": 4.41, "CCSD(T)": 4.44, "ZBL": 4.92, "Kr–C": 4.63, "Molière": 5.14}, "formulas'_errors_in_%_of_r²SCAN's_area": {"ZBL": 10.9, "Kr–C": 4.4, "Molière": 16.0}, "nuclear_stopping": {"As on Tc": {"energy_in_the_laboratory_eV": 177, "eV_Å²": {"r²SCAN": 384.0, "ZBL": 426.0}}, "Tc on As": {"energy_in_the_laboratory_eV": 231, "eV_Å²": {"r²SCAN": 502.0, "ZBL": 557.0}}}}, {"energy_eV": 300, "area_Å²": {"r²SCAN": 2.81, "LDA": 2.78, "PBE0": 2.8, "ωB97M-V": 2.81, "Hartree–Fock": 2.84, "MP2": 2.8, "CCSD(T)": 2.81, "ZBL": 2.99, "Kr–C": 2.87, "Molière": 3.31}, "formulas'_errors_in_%_of_r²SCAN's_area": {"ZBL": 6.4, "Kr–C": 2.2, "Molière": 17.9}, "nuclear_stopping": {"As on Tc": {"energy_in_the_laboratory_eV": 530, "eV_Å²": {"r²SCAN": 730.0, "ZBL": 776.0}}, "Tc on As": {"energy_in_the_laboratory_eV": 692, "eV_Å²": {"r²SCAN": 953.0, "ZBL": 1010.0}}}}, {"energy_eV": 1000, "area_Å²": {"r²SCAN": 1.51, "LDA": 1.5, "PBE0": 1.51, "ωB97M-V": 1.51, "Hartree–Fock": 1.51, "MP2": 1.5, "CCSD(T)": 1.51, "ZBL": 1.6, "Kr–C": 1.55, "Molière": 1.84}, "formulas'_errors_in_%_of_r²SCAN's_area": {"ZBL": 6.2, "Kr–C": 2.9, "Molière": 22.0}, "nuclear_stopping": {"As on Tc": {"energy_in_the_laboratory_eV": 1765, "eV_Å²": {"r²SCAN": 1310.0, "ZBL": 1390.0}}, "Tc on As": {"energy_in_the_laboratory_eV": 2307, "eV_Å²": {"r²SCAN": 1710.0, "ZBL": 1810.0}}}}, {"energy_eV": 3000, "area_Å²": {"r²SCAN": 0.81, "LDA": 0.807, "PBE0": 0.809, "ωB97M-V": 0.81, "Hartree–Fock": 0.811, "MP2": 0.81, "CCSD(T)": 0.81, "ZBL": 0.828, "Kr–C": 0.807, "Molière": 0.943}, "formulas'_errors_in_%_of_r²SCAN's_area": {"ZBL": 2.2, "Kr–C": -0.3, "Molière": 16.5}, "nuclear_stopping": {"As on Tc": {"energy_in_the_laboratory_eV": 5296, "eV_Å²": {"r²SCAN": 2110.0, "ZBL": 2150.0}}, "Tc on As": {"energy_in_the_laboratory_eV": 6920, "eV_Å²": {"r²SCAN": 2750.0, "ZBL": 2810.0}}}}]}, "electronic_states": {"about": "In r²SCAN. The screening is the energy as a share of the bare nuclei's repulsion. The spin is the excess of electrons with one spin over those with the other, or 2S. Where S² is well over S(S + 1), the determinant mixes several spin states, and its spin needn't be the true ground state's. Other methods' spins are given where their lowest configuration's differs. A dipole is positive if the second atom's end is. The next configuration's energy is over the lowest's, and is given only where one that was run lies within 1 eV. It has to differ in its numbers of σ, π, δ or φ electrons, or of doubly filled orbitals.", "values": [{"distance_Å": 0.3, "screening": 0.131, "electrons": "30 σ, 32 π, 12 δ, 2 φ", "spin": 0, "S²": 1.0, "highest_filled_level_eV": -3.86, "dipole_D": -3.6, "spin_in_other_methods": {"LDA": 2, "PBE0": 2, "ωB97M-V": 2, "Hartree–Fock": 2}, "next_configuration_eV": 0.88, "starts_tried": 19}, {"distance_Å": 0.35, "screening": 0.102, "electrons": "28 σ, 36 π, 12 δ", "spin": 0, "S²": 0.0, "highest_filled_level_eV": -5.4, "dipole_D": 0.98, "starts_tried": 10}, {"distance_Å": 0.4, "screening": 0.0811, "electrons": "28 σ, 36 π, 12 δ", "spin": 0, "S²": 0.0, "highest_filled_level_eV": -5.51, "dipole_D": 0.64, "next_configuration_eV": 0.95, "starts_tried": 12}, {"distance_Å": 0.45, "screening": 0.066, "electrons": "30 σ, 34 π, 12 δ", "spin": 2, "S²": 2.03, "highest_filled_level_eV": -5.09, "dipole_D": 0.03, "next_configuration_eV": 0.33, "starts_tried": 13}, {"distance_Å": 0.5, "screening": 0.0532, "electrons": "31 σ, 33 π, 12 δ", "spin": 2, "S²": 2.0, "highest_filled_level_eV": -3.93, "dipole_D": -1.08, "spin_in_other_methods": {"LDA": 0, "MP2": 0, "CCSD(T)": 0}, "next_configuration_eV": 0.4, "starts_tried": 14}, {"distance_Å": 0.6, "screening": 0.0336, "electrons": "32 σ, 32 π, 12 δ", "spin": 0, "S²": 0.0, "highest_filled_level_eV": -4.09, "dipole_D": -2.45, "next_configuration_eV": 0.97, "starts_tried": 9}, {"distance_Å": 0.7, "screening": 0.0224, "electrons": "32 σ, 32 π, 12 δ", "spin": 0, "S²": 0.0, "highest_filled_level_eV": -4.08, "dipole_D": -2.58, "starts_tried": 7}, {"distance_Å": 0.8, "screening": 0.0156, "electrons": "32 σ, 32 π, 12 δ", "spin": 0, "S²": 0.0, "highest_filled_level_eV": -4.03, "dipole_D": -2.84, "spin_in_other_methods": {"Hartree–Fock": 2}, "next_configuration_eV": 0.71, "starts_tried": 7}, {"distance_Å": 0.9, "screening": 0.0111, "electrons": "32 σ, 32 π, 12 δ", "spin": 0, "S²": 0.0, "highest_filled_level_eV": -3.97, "dipole_D": -2.91, "spin_in_other_methods": {"Hartree–Fock": 2}, "next_configuration_eV": 0.31, "starts_tried": 11}, {"distance_Å": 1.0, "screening": 0.00787, "electrons": "32 σ, 32 π, 12 δ", "spin": 0, "S²": 0.0, "highest_filled_level_eV": -3.94, "dipole_D": -2.4, "spin_in_other_methods": {"Hartree–Fock": 2}, "next_configuration_eV": 0.27, "starts_tried": 11}, {"distance_Å": 1.1, "screening": 0.00552, "electrons": "32 σ, 32 π, 12 δ", "spin": 0, "S²": 0.0, "highest_filled_level_eV": -3.73, "dipole_D": -0.96, "spin_in_other_methods": {"Hartree–Fock": 2}, "next_configuration_eV": 0.57, "starts_tried": 15}, {"distance_Å": 1.2, "screening": 0.00381, "electrons": "32 σ, 32 π, 12 δ", "spin": 0, "S²": 0.26, "highest_filled_level_eV": -3.62, "dipole_D": -0.25, "spin_in_other_methods": {"Hartree–Fock": 2}, "next_configuration_eV": 0.34, "starts_tried": 33}, {"distance_Å": 1.3, "screening": 0.00259, "electrons": "33 σ, 32 π, 11 δ", "spin": 2, "S²": 2.01, "highest_filled_level_eV": -3.91, "dipole_D": -1.29, "spin_in_other_methods": {"LDA": 0, "PBE0": 0, "ωB97M-V": 0, "MP2": 0, "CCSD(T)": 0}, "next_configuration_eV": 0.0, "starts_tried": 31}, {"distance_Å": 1.4, "screening": 0.00168, "electrons": "33 σ, 32 π, 11 δ", "spin": 2, "S²": 2.01, "highest_filled_level_eV": -4.12, "dipole_D": -0.43, "spin_in_other_methods": {"MP2": 0}, "next_configuration_eV": 0.7, "starts_tried": 32}, {"distance_Å": 1.5, "screening": 0.00103, "electrons": "33 σ, 32 π, 11 δ", "spin": 2, "S²": 2.01, "highest_filled_level_eV": -3.99, "dipole_D": 0.25, "spin_in_other_methods": {"Hartree–Fock": 4, "MP2": 0}, "next_configuration_eV": 0.33, "starts_tried": 38}, {"distance_Å": 1.6, "screening": 0.000571, "electrons": "33 σ, 32 π, 11 δ", "spin": 2, "S²": 2.01, "highest_filled_level_eV": -3.83, "dipole_D": 0.79, "spin_in_other_methods": {"Hartree–Fock": 4}, "next_configuration_eV": 0.5, "starts_tried": 29}, {"distance_Å": 1.8, "screening": 2.45e-05, "electrons": "33 σ, 32 π, 11 δ", "spin": 2, "S²": 2.04, "highest_filled_level_eV": -3.86, "dipole_D": 1.38, "spin_in_other_methods": {"Hartree–Fock": 4, "MP2": 0}, "next_configuration_eV": 0.25, "starts_tried": 39}, {"distance_Å": 2.0, "screening": -0.00022, "electrons": "33 σ, 33 π, 10 δ", "spin": 4, "S²": 6.13, "highest_filled_level_eV": -4.03, "dipole_D": 2.42, "spin_in_other_methods": {"LDA": 2, "ωB97M-V": 2, "MP2": 0, "CCSD(T)": 2}, "next_configuration_eV": 0.09, "starts_tried": 35}, {"distance_Å": 2.2, "screening": -0.000316, "electrons": "33 σ, 33 π, 10 δ", "spin": 4, "S²": 6.35, "highest_filled_level_eV": -4.18, "dipole_D": 2.97, "spin_in_other_methods": {"LDA": 2, "ωB97M-V": 2, "MP2": 2, "CCSD(T)": 2}, "next_configuration_eV": 0.3, "starts_tried": 34}]}, "convergence_with_the_basis": [{"distance_Å": 0.45, "r²SCAN_eV": {"double_zeta": 3025.5, "triple_zeta": 2997.9, "quadruple_zeta": 2993.8}, "triple_over_quadruple_in_%": 0.1}, {"distance_Å": 0.9, "r²SCAN_eV": {"double_zeta": 253.4, "triple_zeta": 252.1, "quadruple_zeta": 250.8}, "triple_over_quadruple_in_%": 0.5}, {"distance_Å": 1.4, "r²SCAN_eV": {"double_zeta": 24.77, "triple_zeta": 24.55, "quadruple_zeta": 24.46}, "triple_over_quadruple_in_%": 0.4}, {"distance_Å": 1.6, "r²SCAN_eV": {"double_zeta": 7.4, "triple_zeta": 7.291, "quadruple_zeta": 7.25}, "triple_over_quadruple_in_%": 0.6}], "against_VASP": {"about": "How close VASP's PAW files can come. These are other runs than those above: r²SCAN without spin and with Fermi smearing of 0.3 eV, for the pair and its atoms, so that both codes treat spin and occupations alike. The values are free energies. VASP had its PBE-made files, a cubic box of 11 Å and the stated cutoff. Its error is against PySCF with all electrons, and includes those of its frozen cores, its overlapping spheres, its cutoff and its box, and that of PySCF's basis. The box's reached 3.5% in tests with Cs, at 3 eV. VASP's error is given as a percentage only where the all-electron repulsion is over 3 eV. A null is a run that didn't converge or finish, as VASP's may not where its spheres overlap far.", "values": [{"distance_Å": 1.0, "all_electrons_eV": 157.1, "VASP_eV": {"As and Tc at 400 eV": 68.56, "As_d and Tc_pv at 400 eV": 144.1, "As_sv_GW and Tc_sv_GW at 900 eV": 174.8}, "error_in_%": {"As and Tc at 400 eV": -56.4, "As_d and Tc_pv at 400 eV": -8.3, "As_sv_GW and Tc_sv_GW at 900 eV": 11.3}}, {"distance_Å": 1.1, "all_electrons_eV": 98.74, "VASP_eV": {"As and Tc at 400 eV": 48.17, "As_d and Tc_pv at 400 eV": 81.96, "As_sv_GW and Tc_sv_GW at 900 eV": 102.5}, "error_in_%": {"As and Tc at 400 eV": -51.2, "As_d and Tc_pv at 400 eV": -17.0, "As_sv_GW and Tc_sv_GW at 900 eV": 3.8}}, {"distance_Å": 1.2, "all_electrons_eV": 61.07, "VASP_eV": {"As and Tc at 400 eV": 33.65, "As_d and Tc_pv at 400 eV": 46.86, "As_sv_GW and Tc_sv_GW at 900 eV": 61.56}, "error_in_%": {"As and Tc at 400 eV": -44.9, "As_d and Tc_pv at 400 eV": -23.3, "As_sv_GW and Tc_sv_GW at 900 eV": 0.8}}, {"distance_Å": 1.3, "all_electrons_eV": 36.72, "VASP_eV": {"As and Tc at 400 eV": 23.07, "As_d and Tc_pv at 400 eV": 27.34, "As_sv_GW and Tc_sv_GW at 900 eV": 36.87}, "error_in_%": {"As and Tc at 400 eV": -37.2, "As_d and Tc_pv at 400 eV": -25.6, "As_sv_GW and Tc_sv_GW at 900 eV": 0.4}}, {"distance_Å": 1.4, "all_electrons_eV": 20.87, "VASP_eV": {"As and Tc at 400 eV": 14.85, "As_d and Tc_pv at 400 eV": 15.93, "As_sv_GW and Tc_sv_GW at 900 eV": 20.99}, "error_in_%": {"As and Tc at 400 eV": -28.8, "As_d and Tc_pv at 400 eV": -23.6, "As_sv_GW and Tc_sv_GW at 900 eV": 0.6}}, {"distance_Å": 1.5, "all_electrons_eV": 10.51, "VASP_eV": {"As and Tc at 400 eV": 8.15, "As_d and Tc_pv at 400 eV": 8.476, "As_sv_GW and Tc_sv_GW at 900 eV": 10.59}, "error_in_%": {"As and Tc at 400 eV": -22.4, "As_d and Tc_pv at 400 eV": -19.3, "As_sv_GW and Tc_sv_GW at 900 eV": 0.7}}, {"distance_Å": 1.6, "all_electrons_eV": 3.789, "VASP_eV": {"As and Tc at 400 eV": 2.892, "As_d and Tc_pv at 400 eV": 3.216, "As_sv_GW and Tc_sv_GW at 900 eV": 3.833}, "error_in_%": {"As and Tc at 400 eV": -23.7, "As_d and Tc_pv at 400 eV": -15.1, "As_sv_GW and Tc_sv_GW at 900 eV": 1.1}}, {"distance_Å": 1.8, "all_electrons_eV": -3.145, "VASP_eV": {"As and Tc at 400 eV": -3.326, "As_d and Tc_pv at 400 eV": -3.053, "As_sv_GW and Tc_sv_GW at 900 eV": -3.126}}, {"distance_Å": 2.0, "all_electrons_eV": -5.465, "VASP_eV": {"As and Tc at 400 eV": -5.525, "As_d and Tc_pv at 400 eV": -5.45, "As_sv_GW and Tc_sv_GW at 900 eV": -5.449}}, {"distance_Å": 2.2, "all_electrons_eV": -5.721, "VASP_eV": {"As and Tc at 400 eV": -5.738, "As_d and Tc_pv at 400 eV": -5.726, "As_sv_GW and Tc_sv_GW at 900 eV": -5.705}}]}, "notes_on_the_results": {"doubts": ["r²SCAN's lowest free Tc atom has a hybrid of s and dz², where Hartree–Fock's and CCSD(T)'s is d⁵s². So their curves end in unlike atoms, and r²SCAN's last few eV are less sure, as are the formulas' errors against them.", "At 1.2 Å a coupled-cluster amplitude is over 0.25, so one determinant describes the pair poorly, and MP2 and CCSD(T) are less sure there."]}, "run_times": ["a free atom's levels in PySCF, in r²SCAN and then Hartree–Fock, to choose its frozen core, 2 runs (1 atoms): 3 to 6 s each on 16 vCPUs (AMD EPYC, Intel Xeon).", "all-electron runs of a free atom in PySCF: a search of its configurations in r²SCAN, and then LDA, PBE0, ωB97M-V, Hartree–Fock, MP2 and CCSD(T), 2 runs (1 atoms): 27 to 128 s each on 16 vCPUs (AMD EPYC, Intel Xeon).", "all-electron runs of the pair at each distance in PySCF: a search of its configurations in r²SCAN, and then LDA, PBE0, ωB97M-V, Hartree–Fock, MP2 and CCSD(T) (2 atoms): 6,381 s on 32 vCPUs (AMD EPYC).", "a search of the pair's configurations, in all-electron Hartree–Fock in PySCF (2 atoms): 1,972 s on 16 vCPUs (AMD EPYC).", "all-electron runs of a free atom in PySCF, from each high-spin filling of its s and d orbitals: r²SCAN, LDA, PBE0, ωB97M-V, Hartree–Fock, MP2 and CCSD(T) (1 atoms): 650 s on 16 vCPUs (Intel Xeon).", "all-electron runs of the pair in PySCF, in each method, from its free atoms' Hartree–Fock orbitals (2 atoms): 1,059 s on 16 vCPUs (Intel Xeon).", "all-electron r²SCAN single points without spin in PySCF, of the pair and its atoms (2 atoms): 161 s on 16 vCPUs (AMD EPYC)."]}